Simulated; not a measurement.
{"fragment": "Ta(N(CH3)2)3(NH)", "formula": "TaC6H19N4", "face": "ε-TaN(10-11)", "about": "Part of a network of reactions for the thermal atomic layer deposition of TaN on itself. The slab was cut from the crystal at rev-vdW-DF2's lattice (a = 5.210, c = 2.913 Å), and is 9.2 Å thick, with its lowest 58% of atoms held and N outermost. In rev-vdW-DF2 it had the lowest surface energy of 12 endings with the film's own formula, of 4 low-index faces that aren't polar, each in its smallest cell. In rev-vdW-DF2's tests of this slab with Cl, CO and an adatom, a finer k-mesh than the energies' moved an energy of adsorption by up to 0.02 eV (0.7%), a wider cell (where the site was the same) by 0.006 eV (0.3%), and more held layers by 0.03 eV (1.1%), where the percentages are of those energies' mean size. Vibrations are taken on a rigid slab, so by the reduced mass the stretch of a bond to one of its N, other than H's, can be a quarter or more too low. The film is taken to be this form of the crystal, though it may grow in another, or be amorphous.", "method": "Plane-wave PAW DFT. rev-vdW-DF2 made the structures and vibrations, from starts that learned potentials proposed, and r²SCAN+rVV10, optB88-vdW and RPBE are single points on those structures. optB88-vdW is close kin to rev-vdW-DF2, so their agreement shows little, and RPBE has no dispersion, so it binds large fragments too weakly. A star marks what is adsorbed. Each fragment is alone in its cell on a clean face, where a film that grows is crowded and rough. Energies are electronic, with no zero-point energy unless they say so. The slab is Ta84N84, with its lowest 98 atoms held, in a cell of 1.96 nm² by 27.5 Å, with a dipole correction. Its k-mesh is 2×2 shifted for structures and 2×2 shifted for energies, which are extrapolated from a Gaussian smearing of 0.2 eV. Each energy had a search for lower electronic states. rev-vdW-DF2's also tested for a magnet, and the other methods have spin only where it found one. Free molecules and solids were relaxed in rev-vdW-DF2 too, in cells and meshes of their own, and each method has one cutoff for them and the slab. Atoms count as bonded within 1.22 times the sum of their covalent radii plus 0.1 Å, and hollows of different stacking aren't told apart. Wavenumbers are with the slab held still, so by the reduced mass the stretch of a bond to one of its atoms is too low, by up to about half where that atom is much the lighter.", "search": "The learned potential PET-MAD relaxed 112 starts, which were made by docking it at random sites. It then tried 96 changes to the lowest. Another learned potential relaxed 144 more starts. DFT relaxed 4 of the proposed structures.", "known_errors": ["Against 9 binding energies of H, O and small molecules on Ru, Rh and Ir, derived from measurements, the mean absolute error was 0.33 eV (29% of the mean size) in rev-vdW-DF2, 0.49 (43%) in r²SCAN+rVV10, 0.33 (29%) in optB88-vdW and 0.29 (25%) in RPBE. In rev-vdW-DF2, all of them were too strong. RPBE's error is mostly that of NH₃ and two alkanes, which it binds too weakly or not at all. In rev-vdW-DF2, 7 differences between them of over 0.2 eV (0.61 on average) were 25% off, and 100% had the right sign. So rev-vdW-DF2 missed our pass mark (0.2 eV and 25%, with differences under 50% off and 85% right in sign). Trends between faces are barely tested. No measured case had a halogen, a precursor or a large ligand, or was on Mo or a compound.", "In all 26 whole reactions that were checked against tabulated enthalpies (of metal halides, carbonyls and RuO₄), all four methods put the way from the gaseous precursor to the film too far uphill, by a mean 1.6 to 1.9 eV a molecule (47% to 57% of the mean size). Their spread doesn't show this error, and how it's shared among the steps is unknown.", "A random 75 early fragments were searched again, about three times as hard and from another seed. In rev-vdW-DF2 that found a state over 0.1 eV lower (3% of a mean formation energy) in 6 of them, by at most 0.8 eV. The larger ones among them had had about 50 to 65 starts on PET-MAD, where later ones have 112."], "first_starts_that_became_something_else_on_PET-MAD": {"Ta(N(CH3)2)2(NH)* + N(CH3)2*": 16, "Ta(N(CH3)2)3N* + H*": 1, "Ta(N(CH3)2)2* + N(CH3)2* + NH*": 1, "Ta(N(CH3)2)3* + NH*": 1}, "formation_energy_eV": {"reaction": "Ta(solid) + 6 CH4(g) + 4 NH3(g) → Ta(N(CH3)2)3(NH)* + 8.5 H2(g)", "rev-vdW-DF2": -0.01, "r²SCAN+rVV10": 0.21, "optB88-vdW": -0.53, "RPBE": 3.89, "range": "4.42 eV, 381% of their mean size (0.74 eV without RPBE)", "signs": "differ"}, "in_rev-vdW-DF2": {"bonded": "Ta to 1 N and 4 Ta; N to 1 Ta; N to 2 Ta", "bonds_to_the_slab_Å": {"Ta1–N(s)": [2.31], "Ta1–Ta(s)": [2.95, 3.12, 3.35, 3.43], "N6–Ta(s)": [2.19], "N29–Ta(s)": [2.11, 2.31]}, "own_bonds_Å": {"Ta1–N6": 2.2, "C2–N6": 1.48, "N6–C7": 1.48, "Ta1–N15": 2.03, "C11–N15": 1.46, "N15–C16": 1.43, "C16–H18": 1.14, "Ta1–N24": 2.06, "C20–N24": 1.46, "N24–C25": 1.46, "Ta1–N29": 2.09}, "bader_charge_e": -0.49, "bader_charges_e": {"Ta1": 2.08, "C2": 0.31, "N6": -1.19, "C7": 0.28, "C11": 0.32, "N15": -1.12, "C16": 0.37, "C20": 0.33, "N24": -1.09, "C25": 0.33, "N29": -1.43}, "work_function_eV": {"clean": 4.27, "with_it": 3.65}, "d_band_centre_of_the_bonded_atoms_when_clean_eV": 0.9, "largest_move_of_a_slab_atom_Å": 0.2, "wavenumbers_cm-1": "50 73 85 90 105 114 118 128 143 167 169 193 206 232 235 245 254 262 269 275 293 308 313 321 324 363 375 455 499 520 522 537 571 787 889 921 933 938 1010 1032 1034 1041 1060 1069 1090 1095 1104 1120 1126 1133 1195 1215 1223 1325 1379 1382 1382 1399 1405 1408 1410 1419 1419 1425 1431 1435 1439 1441 1443 1455 1463 2469 2856 2859 2862 2886 2898 2900 2904 2909 2917 2950 2978 3005 3008 3016 3018 3026 3033 3346", "poses_and_their_eV_above_it_on_the_structures_mesh": [["Ta to 1 N and 4 Ta; N to 1 Ta; N to 2 Ta", 0.0], ["Ta to 1 N and 4 Ta; N to 1 Ta (×3)", 0.27], ["Ta to 1 N and 2 Ta; N to 1 Ta; N to 2 Ta", 0.52]], "structure_Å": "Ta1 0.00 0.00 1.51; C2 -0.01 -3.04 2.25; H3 0.44 -4.04 2.12; H4 -0.18 -2.85 3.32; H5 -0.98 -3.05 1.73; N6 0.88 -2.01 1.68; C7 2.11 -1.97 2.52; H8 1.84 -1.72 3.56; H9 2.82 -1.23 2.13; H10 2.61 -2.95 2.51; C11 0.10 2.70 2.86; H12 0.18 3.63 2.26; H13 0.43 2.92 3.89; H14 -0.96 2.41 2.88; N15 0.93 1.65 2.26; C16 2.30 2.04 2.23; H17 2.65 2.39 3.23; H18 2.46 2.95 1.56; H19 2.96 1.24 1.88; C20 -2.17 -0.89 3.70; H21 -2.04 -1.65 4.49; H22 -2.65 -1.40 2.85; H23 -2.87 -0.13 4.10; N24 -0.88 -0.30 3.35; C25 -0.16 -0.02 4.59; H26 0.81 0.44 4.39; H27 -0.75 0.67 5.24; H28 0.00 -0.95 5.18; N29 -1.99 0.02 0.88; H30 -2.78 -0.15 1.51; Ta(s) 0.47 0.74 -1.31; Ta(s) -2.00 -1.61 -0.76; Ta(s) -2.15 1.62 -0.48; Ta(s) 1.31 -2.02 -0.48; N(s) 1.81 -0.07 0.09"}, "run_times": ["a search for a fragment's poses with the learned potential PET-MAD (198 atoms): 2,008 s on 16 vCPUs (Intel Xeon).", "relaxations with a learned potential, and not DFT (198 atoms): 37 s on one shared H100.", "rev-vdW-DF2 relaxation of a slab, 5 runs (168 to 198 atoms): 202 to 5,500 s each on 16 vCPUs (AMD EPYC, Intel Xeon).", "a run of the DFT code that needed more memory, 2 runs (168 to 198 atoms): 312 to 374 s each on 16 vCPUs (AMD EPYC).", "rev-vdW-DF2 single point on a slab, with a search for lower electronic states, 2 runs (168 to 198 atoms): 890 to 922 s each on 32 vCPUs (AMD EPYC, Intel Xeon).", "r²SCAN+rVV10 single point on a slab, with a search for lower electronic states, 2 runs (168 to 198 atoms): 970 to 1,000 s each on 16 vCPUs (Intel Xeon).", "optB88-vdW single point on a slab, with a search for lower electronic states, 2 runs (168 to 198 atoms): 496 to 817 s each on 16 vCPUs (Intel Xeon).", "RPBE single point on a slab, with a search for lower electronic states, 2 runs (168 to 198 atoms): 431 to 650 s each on 16 vCPUs (Intel Xeon).", "rev-vdW-DF2 single point on a slab, with a search for lower electronic states (168 atoms): 192 s on 16 vCPUs (AMD EPYC).", "rev-vdW-DF2 force constants of an adsorbate by finite differences in the DFT code, 5 runs (198 atoms): 3,443 to 6,972 s each on 16 vCPUs (AMD EPYC, Intel Xeon)."]}